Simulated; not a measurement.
{"formula": "SrBi6O4(PO4)4", "space_group": "P-1", "property": "point defect", "of": {"defect": "Sr on Bi's site", "site": ["Bi", "2i", 0.4352, 0.7892, 0.0837]}, "method": {"name": "r²SCAN supercell at one k-point, searched from several starting structures in PBEsol, relaxed in VASP, given its energies by single points in our DFT code, corrected for its size, and set against HSE06's band edges", "program": "VASP 6.6.1 for the supercells' structures, with our DFT code for their energies, our DFT code for the band edges and the permittivity, and pydefect 0.10.1 for the correction", "known_error": "This sort of defect wasn't checked systematically, but donors' levels deeper than 0.1 eV were 0.4 eV from measured ones on average, and anion vacancies' 0.6 eV, and localised holes were up to 0.8 eV too deep; formation energies were 0.5 eV off for Schottky and Frenkel pairs, nearly all in halides, and a like calculation of neutral oxygen vacancies was 0.8 eV off. All those tests but the oxygen vacancies' had VASP's energies for the supercells, and not our DFT code's. The cells weren't relaxed again in our DFT code, which would usually change the energies only slightly. A capture's relaxation and emission peak are more sensitive to that."}, "notes": ["The remaining notes are on the crystal's structure and ground state.", "With spin–orbit coupling a gap in r²SCAN is usually too narrow, so it needn't be nearer the real one than the gap without."], "caution": "Some of these results are doubtful; see the notes after them.", "structure": {"cell": {"a": 6.979, "b": 7.625, "c": 9.215, "alpha": 107.25, "beta": 93.22, "gamma": 112.18}, "sites": [["Sr", "1a", 0, 0, 0], ["Bi", "2i", 0.1941, 0.6954, 0.6731], ["Bi", "2i", 0.3322, 0.1262, 0.5102], ["Bi", "2i", 0.4352, 0.7892, 0.0837], ["P", "2i", 0.0475, 0.2684, 0.7581], ["P", "2i", 0.3456, 0.3982, 0.2576], ["O", "2i", 0.0477, 0.7891, 0.4142], ["O", "2i", 0.1228, 0.8269, 0.1556], ["O", "2i", 0.1288, 0.261, 0.2782], ["O", "2i", 0.1493, 0.5005, 0.8333], ["O", "2i", 0.2123, 0.1779, 0.76], ["O", "2i", 0.3226, 0.9057, 0.9011], ["O", "2i", 0.353, 0.3261, 0.0844], ["O", "2i", 0.3737, 0.6196, 0.314], ["O", "2i", 0.4449, 0.9702, 0.6343], ["O", "2i", 0.4805, 0.6218, 0.6457]], "relaxed_in": "r²SCAN", "starting_structure": "a measured one from the Crystallography Open Database"}, "values": {"host_band_gap_eV": 4.93, "stable_charges": [1, 0, -1], "further_charges_may_be_stable": true, "transition_levels": [{"charges": "+1/0", "above_valence_band_eV": null, "below_conduction_band_eV": null}, {"charges": "0/-1", "above_valence_band_eV": 0.77, "below_conduction_band_eV": 4.16, "kind": "hole localised at the defect"}], "formation_energy_with_fermi_level_at_valence_band_top_eV": {"+1": null, "0": 1.56, "-1": 2.33}, "formation_energy_with_fermi_level_in_mid_gap_eV": -0.14, "growth_for_these_energies": {"favours_the_defect": "most", "chemical_potentials_from_elements_at_0_K_eV": {"Sr": -6.17, "Bi": -1.58}, "in_equilibrium_with": ["O₂ gas at 1000 K and 1 bar", "solid Sr₃(PO₄)₂ from the Materials Project", "solid Bi₂₄O₃₃(PO₄)₂ (structure by analogy)"]}, "opposite_growth": {"chemical_potentials_from_elements_at_0_K_eV": {"Sr": -6.31, "Bi": 0.0}, "in_equilibrium_with": ["elemental Bi", "solid Bi₃O₃(PO₄) (structure by analogy)", "solid BiPO₄ from the Materials Project"], "adds_to_formation_energy_eV": 1.71}, "unpaired_electrons": {"+1": null, "0": 1, "-1": 0}, "capture_of_a_carrier": {"charge_before": 0, "captures": "electron", "zero_phonon_line_eV": 4.16, "relaxation_energy_eV": 1.31, "mean_phonon_energy_meV": 42, "huang_rhys_factor": 31.7, "classical_barrier_to_nonradiative_capture_eV": 1.54, "emission_peak_if_radiative_eV": 2.85, "emission_width_at_300_K_eV": 0.67}}, "ground_state": {"method": "r²SCAN", "program": "our DFT code", "energy_above_hull_meV_per_atom": 0, "magnetic_order": "none"}, "notes_on_the_results": {"notes": ["Charges from +3 to −1 were calculated, in a supercell of 93 atoms whose images lie 10.1 Å apart. There, at one mean-value k-point, away from Γ, VASP relaxed 17 defect structures with PBEsol, and then, with r²SCAN, the best at each charge that the defect held. A relaxation stops, often at its first step in the second functional, once it is predicted to gain under 4 meV more in the first or 8 meV in the second, and that gain is counted. One that runs out of steps may have up to 50 meV left. The size correction (after Kumagai and Oba) uses a static permittivity of 17 to 58 by axis. Of three sites it is on the one that is lowest at a charge of −1, by 0.12 and 0.39 eV in PBEsol. Its other charges were started only there, and on another site its levels may differ.", "Aligned by the mean electrostatic potential, HSE06's valence-band top lies 0.61 eV below r²SCAN's, and its conduction-band bottom 0.21 eV above r²SCAN's, whose gap is 4.11 eV with the supercell's settings. These values leave out spin–orbit coupling, which narrows the ground state's gap by 0.55 eV. Unless it is said below, a deep level stays put while those edges move, so its depth changes by that edge's shift.", "The formation energies and levels are from single points in our DFT code with r²SCAN, at the same k-point, on the structures that VASP relaxed: the perfect cell's and the defect's at charges of +2, +1, 0 and −1, and also as the trapped hole distorts it. The elements' energies are our DFT code's too, as the chemical potentials are. The structures, the spins, the orbitals that decide which states count and the relaxation that follows a capture are VASP's. So are r²SCAN's own gap and band edges above, and the energy by which the perfect crystal traps a carrier, which therefore compares only roughly with the energies here.", "The level (+1/0) isn't settled, since if the localised hole comes out too deep, it comes out too near the valence band. At the level (0/−1) the hole is localised on a single O (one with 2 Bi and 2 Sr neighbours). Its energy is taken from the orbital that it empties, in the distorted cell with that orbital filled, since r²SCAN would spread it out, and moves with the valence-band top from r²SCAN to HSE06.", "At a charge of −1, it has 9 O at 2.50 to 3.02 Å, where Bi had 8 O at 2.26 to 2.77 Å, and lies 0.3 Å off the site. At a charge of +1, it has 9 O at 2.53 to 2.81 Å, where Bi had 7 O at 2.26 to 2.70 Å, and lies 0.5 Å off the site, and one O atom has moved 1.2 Å off its site, and two O have formed a bond of 1.48 Å. At a charge of 0 the defect has the localised hole. 81% of its orbital is on one O. The O's 2 bonds to Bi, of 2.09 to 2.23 Å, lengthen by between 0.08 and 0.25 Å, and its 2 bonds to Sr, of 2.59 to 2.63 Å, lengthen by between 0.09 and 0.21 Å.", "At a charge of 0 the defect can capture an electron from the conduction-band bottom, which frees 4.16 eV. The atoms then move, by 5.2 amu^½ Å in mass-weighted distance, and give 1.31 eV to phonons, so the emission peaks at 2.85 eV. Of that relaxation, 0.36 eV is the correction for the cell's size, mostly for the ions' polarisation beyond it. The motion and its forces are only those within the cell. By the forces that set off that motion, the phonons' mean energy is 42 meV, and so the Huang–Rhys factor is 32. That makes the band 0.55 eV wide at half its height in the cold, and 0.67 eV at 300 K. The two states' parabolas cross 1.5 eV up, which is the classical barrier to capture without light. Any error in HSE06's gap passes into these energies. Stiff modes rule the phonons' mean energy, so the Huang–Rhys factor is a lower bound. The electron is taken from its band's edge, though by this method it first traps itself in this crystal, by 0.78 eV, which would lower the zero-phonon line by as much. In our tests in GaN, this method's emission peaks were 0.15 to 0.9 eV too low.", "A state at a charge of +2 isn't counted, since this method can't put a further, loosely held hole on the same footing as the trapped first one.", "By this method a hole also traps itself in the perfect crystal, by 0.52 eV, so no more than the rest of its depth binds it to the defect.", "O₂ is taken as no richer than at 1000 K and 1 bar, and all else is at 0 K. With the Fermi level less than 2.60 eV below the conduction-band bottom its energy is below zero, so it would form until it had pushed the Fermi level back.", "The charge 0 is stable by only 0.14 eV, which is within this method's error, so it may not be stable at all. This Sr has no valence electron left to give once the defect's charge is −1, so at +1 the further holes are on the host's atoms. Only the nearest neighbours are listed, so longer bonds may be left out. In such a compound of Bi, HSE06's gap may be too wide as well as too narrow, and the levels' depths err with it. The edges' error also passes into the formation energies of charged states, and of those with a shallow or localised carrier.", "With two or more holes, this defect may have a lower structure than the search found, since two O atoms can then bond, and not every pair was tried. So the values that this is likeliest to change aren't given, and the others are for the structures that were found.", "The remaining notes are on the crystal's structure and ground state.", "Without spin–orbit coupling, a wide gap in r²SCAN of an oxide of Bi is typically within about 10% of the measured edge of absorption."]}, "run_times": {"this_property": ["Our DFT code, r²SCAN single point (31 atoms, 24 k-points): 7 s on 16 vCPUs (AMD EPYC).", "Our DFT code, r²SCAN single point, 6 runs (93 atoms, 1 k-point): from 32 s (charged cell) to 2.7 min (spin-polarised) on 4 vCPUs (Intel Xeon), summing to 9.3 min.", "Our DFT code, HSE06 single point with band energies (31 atoms, 18 k-points, bands at 4 k-points): 3.6 min on 16 vCPUs (AMD EPYC).", "Our DFT code, r²SCAN single point with band energies (31 atoms, 60 k-points, bands at 4 k-points): 19 s on 16 vCPUs (AMD EPYC).", "Our DFT code, r²SCAN single point with band energies (31 atoms, 60 k-points, bands at 13 k-points): 3.1 min on 4 vCPUs (Intel Xeon).", "Our DFT code, r²SCAN DFPT Γ-point phonons, permittivity and Born charges with their ground state (31 atoms, 24 k-points, further k-points of its own for the field's response): 2.0 min on 16 vCPUs (AMD EPYC).", "pydefect, finite-size charge corrections, 27 runs: 2 to 5 s each on 4 vCPUs (AMD EPYC), summing to 71 s.", "Its runs, timed or not, include those on the perfect crystal, and any on an element, but not those behind its hull of competing phases."]}}